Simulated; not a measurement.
{"formula": "Mg3Ir3Si8", "space_group": "F-43m", "property": "surface energy and work function", "of": {"face": "(1 0 0)", "terminations": ["4 Si, with MgIr2 at 0.85 Å beneath it as cut", "2 Mg, with 2 Si at 0.93 Å beneath it as cut"]}, "method": {"name": "r²SCAN on a slab", "program": "dft", "known_error": "In our r²SCAN tests, work functions were 0.2 eV too low on average and up to 0.7 (37 faces of 16 crystals), and five elements' mean surface energies within 21% of measurement; compounds' are untested."}, "notes": ["The surface stress is rough: in our test on one face of a metal, it went from 0.8 to 1.9 N/m with the mesh and the thickness.", "The slab's two sides differ, so its energy and stress are their means, and any pair of numbers is in the order of the terminations.", "The slab is bare and stoichiometric. A learned potential (PET-OMat) chose its cut and starting positions, from which r²SCAN relaxed it, with its middle held. A reconstruction may have been missed, and no other thickness was tried.", "The values leave out spin–orbit coupling."], "values": {"mean_surface_energy_J_per_m2": 1.48, "work_function_eV": [4.39, 3.56], "mean_tensile_surface_stress_averaged_over_directions_N_per_m": -0.5, "outer_atoms_move_out_from_slab_middle_A": [{"Si": -0.16}, {"Mg": -0.28}]}, "structure": {"cell": {"a": 12.202}, "sites": [["Mg", "4a", 0, 0, 0], ["Mg", "4c", 0.25, 0.25, 0.25], ["Mg", "16e", 0.6495, 0.6495, 0.6495], ["Ir", "24f", 0.2552, 0, 0], ["Si", "16e", 0.4265, 0.4265, 0.4265], ["Si", "48h", 0.18, 0.18, 0.0302]], "relaxed_in": "r²SCAN", "starting_structure": "a calculated one from the Materials Project", "slab": {"atoms": 56, "thickness_A": 12.2, "surface_cell": {"a": 8.63, "b": 8.63, "gamma": 90.0}}}, "ground_state": {"method": "r²SCAN", "program": "dft", "energy_above_hull_meV_per_atom": 3, "magnetic_order": "none"}, "notes_on_the_results": {"notes": ["The cut breaks 18.8 Mg–Si (2.94 to 3.13 Å), 8.1 Ir–Si (2.41 to 2.45 Å), 5.4 Si–Si (2.58 Å) and 4.0 Mg–Ir (2.83 to 3.11 Å) bonds per nm², besides 5.4 Mg–Mg (3.47 Å) contacts, for the two new faces together.", "Another cut of this face gives 1.48 J/m², as the mean of its two sides.", "The remaining notes are on the crystal's structure and ground state.", "The ground state's Fermi level lies about 0.4 eV below a gap of about 0.5 eV, with 2 holes between them for every 28 atoms."]}, "run_times": {"this_property": ["The learned potential PET-OMat, first guess at the structure, which DFT may not use (28 atoms): 14 s on 4 vCPUs (AMD EPYC).", "The learned potential PET-OMat, screening and relaxations of candidate slabs, 4 runs: from 91 s (at most 112 atoms, 1 face) to 4.2 min (at most 112 atoms, 6 faces) on 16 vCPUs, summing to 12 min.", "r²SCAN relaxation in a fixed cell, 5 runs (cell with vacuum): from 49 s (56 atoms, 25 k-points, 5 steps) to 4.4 min (112 atoms, 15 k-points, 7 steps) on 16 vCPUs (AMD EPYC), summing to 11 min.", "r²SCAN single point, 10 runs: from 30 s (56 atoms, 49 k-points, cell with vacuum) to 4.4 min (56 atoms, 308 k-points) on 16 vCPUs (AMD EPYC), summing to 24 min.", "Together these used 13 vCPU-hours.", "These runs were for 5 cuts of its faces together."]}}